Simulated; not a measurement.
{"formula": "Cu2In2SiS6", "space_group": "Cc", "property": "surface energy and band edges", "of": {"face": "(0 0 1)", "terminations": ["half a plane of CuInS, with S at 0.62 Å beneath it as cut", "half a plane of CuInS, with InS2 at 2.17 Å beneath it as cut"]}, "method": {"name": "r²SCAN on a slab", "program": "dft"}, "notes": ["The cut leaves half of one plane on each side, and a face that ends in a whole plane can have very different values.", "The cut breaks 4.9 Cu–S (2.35 to 2.40 Å) and 4.9 In–S (2.48 to 2.53 Å) bonds per nm², for the two new faces together.", "The slab's two sides differ, so its energy and stress are their means, and any pair of numbers is in the order of the terminations.", "The slab is bare and stoichiometric. A learned potential (PET-OMat) chose its cut and starting positions, from which r²SCAN relaxed it, with its middle held.", "The remaining notes are on the crystal's structure and ground state.", "r²SCAN puts Cu's and Ag's filled d levels too high, so such a compound's gap is typically 0.6 to 1.1 eV too narrow, and can close."], "caution": "Some of these results are doubtful; see the notes after them.", "values": {"mean_surface_energy_J_per_m2": null, "ionisation_energy_eV": null, "electron_affinity_eV": null}, "structure": {"cell": {"a": 11.919, "b": 6.812, "c": 12.011, "beta": 110.34}, "sites": [["Cu", "4a", 0, 0.1156, 0], ["Cu", "4a", 0.2008, 0.2714, 0.6548], ["In", "4a", 0.0167, 0.3814, 0.3053], ["In", "4a", 0.3416, 0.0711, 0.9984], ["Si", "4a", 0.267, 0.2407, 0.2401], ["S", "4a", 0.0196, 0.2276, 0.4967], ["S", "4a", 0.1906, 0.2607, 0.0536], ["S", "4a", 0.1947, 0.0119, 0.7912], ["S", "4a", 0.2143, 0.5, 0.3048], ["S", "4a", 0.3824, 0.2496, 0.6087], ["S", "4a", 0.4546, 0.242, 0.3069]], "relaxed_in": "r²SCAN", "starting_structure": "a calculated one from the Materials Project", "slab": {"atoms": 88, "thickness_A": 22.5, "surface_cell": {"a": 6.86, "b": 11.83, "gamma": 89.5}}}, "ground_state": {"method": "r²SCAN", "program": "dft", "energy_above_hull_meV_per_atom": 47, "magnetic_order": "none"}, "notes_on_the_results": {"notes": ["More than 3.5 Å below the face, neighbouring atoms move 0.8 Å against each other as the slab relaxes, so it may no longer be a piece of this crystal. So its figures are unreliable, and none is given as a value."], "on_the_method": {"known_error": "None applies, since it gives no value."}}, "run_times": {"this_property": ["The learned potential PET-OMat, first guess at the structure, which DFT may not use (22 atoms): 9 s on 4 vCPUs (AMD EPYC).", "The learned potential PET-OMat, screening and relaxations of candidate slabs, 5 runs (at most 128 atoms): from 64 s (1 face) to 7.8 min (14 faces) on 16 vCPUs, summing to 17 min.", "r²SCAN single point, 37 runs: from 17 s (44 atoms, 6 k-points, cell with vacuum) to 7.4 min (132 atoms, 20 k-points, cell with vacuum) on 16 vCPUs, summing to 77 min.", "r²SCAN relaxation in a fixed cell, 8 runs (cell with vacuum): from 48 s (44 atoms, 8 k-points, 6 steps) to 8.6 min (88 atoms, 24 k-points, 10 steps) on 16 vCPUs (AMD EPYC), summing to 25 min.", "r²SCAN single point with band energies, 2 runs (bands at 17 k-points, cell with vacuum): 2.4 min (66 atoms, 15 k-points) and 6.8 min (88 atoms, 40 k-points) on 16 vCPUs (AMD EPYC).", "r²SCAN single point with band energies, 2 runs (22 atoms, bands at 1 k-point): 25 s (32 k-points) and 36 s (50 k-points) on 4 vCPUs (AMD EPYC).", "HSE06 single point (22 atoms, 32 k-points): 23 s on 32 vCPUs (AMD EPYC).", "HSE06 single point (44 atoms, 6 k-points, cell with vacuum): 2.6 min on 16 vCPUs (AMD EPYC).", "Together these used 35 vCPU-hours.", "These runs were for 9 cuts of its faces together."]}}